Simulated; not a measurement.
{"formula": "NaLi3MnH6", "space_group": "R-3m", "property": "orbital make-up of the electronic states", "method": {"name": "r²SCAN, with Löwdin's projections of the states", "program": "our DFT code", "known_error": "In our tests on 61 crystals, our DFT code and VASP agreed within 0.05 eV on a centre and 1 point on a share nine times in ten, but another choice of orbitals often changes a share by 10 to 60% of itself, and typically moves a centre by 0.1 eV, or by 0.3 for an early metal's d and 0.7 for a metal's p."}, "notes": ["Our DFT code projects the states on free atoms' orbitals, made orthogonal by Löwdin's method, and our own script averages over energy, so counts and shares are approximate.", "A shell's centre is the mean energy of the middle 80% of its filled states, over all its element's atoms, and its marks are the means around their 10% and 90% points. Its count includes its share of the bonds, so a formally empty shell has one too.", "Energies are from the valence-band top, and states are counted down to −12 eV. A shell may have gaps between its marks, so its centre is a mean and needn't be a level. Weight in a distant band can pull a mark far out, and the centre too.", "The shares of the highest filled and the lowest empty state are means over any states that are degenerate with them. Those within 0.3 eV can differ, since a flatter band nearby can outweigh that state.", "The rest of the states lies in shells that aren't named, such as most elements' outer s, or in no orbital, as between the atoms. Most metals' empty p shells aren't projected on, so their neighbours' counts and shares take in part of that weight.", "The remaining notes are on the crystal's structure and ground state.", "r²SCAN can choose the wrong magnetic order, or give one to a crystal that really has none."], "caution": "The crystal's structure or ground state is in some doubt; see the notes after the results.", "values": {"filled_shells": {"Mn 3d": {"electrons_per_atom": 6.2, "centre_eV": -1.22, "lower_mark_eV": -3.8, "upper_mark_eV": 0.0}, "H 1s": {"electrons_per_atom": 1.4, "centre_eV": -4.0, "lower_mark_eV": -6.2, "upper_mark_eV": -3.2}}, "shares_within_0.3_eV_of_the_valence_band_top_percent": {"Mn 3d": 90, "H 1s": 1, "the rest": 9}, "shares_within_0.3_eV_of_the_conduction_band_bottom_percent": {"Mn 3d": 72, "H 1s": 2, "the rest": 27}, "shares_of_the_highest_filled_state_percent": {"Mn 3d": 92, "H 1s": 1, "the rest": 7}, "shares_of_the_lowest_empty_state_percent": {"Mn 3d": 66, "H 1s": 1, "the rest": 33}}, "structure": {"cell": {"a": 7.954, "c": 5.911}, "sites": [["Na", "3a", 0, 0, 0], ["Li", "9e", 0.5, 0, 0], ["Mn", "3b", 0, 0, 0.5], ["H", "18h", 0.1022, 0.8978, 0.6518]], "relaxed_in": "r²SCAN", "starting_structure": "a calculated one, made by putting other elements into a structure from the Materials Project or the Crystallography Open Database and relaxing it with the learned potential PET-OMat"}, "ground_state": {"method": "r²SCAN", "program": "our DFT code", "energy_above_hull_meV_per_atom": 36, "magnetic_order": "antiferromagnetic"}, "notes_on_the_results": {"notes": ["The remaining notes are on the crystal's structure and ground state.", "Without a U, the gap in r²SCAN of a compound with moments on an open d shell can be several times too narrow."]}, "run_times": {"this_property": ["Our DFT code, r²SCAN single point with density of states (22 atoms, 5×5×5 k-mesh, 10×10×10 k-mesh for the density of states, spin-polarised): 32 s on 16 vCPUs (Intel Xeon)."]}}